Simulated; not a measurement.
{"property": "hyperfine couplings of a paramagnetic defect, as ESR and ENDOR would see them", "host": "Hf₀.₅Zr₀.₅O₂ in hafnia's polar orthorhombic form, with Hf and Zr in alternate (001) planes", "formula": "HfZrO4", "defect": "La on a site of Zr next to an interstitial H", "symbol": "La_Zr–H_i", "charge": 1, "spin_S": "1/2", "method": "Every coupling is calculated by DFT, and not measured, in the plane-wave PAW program VASP 6.6.1 (a patched build), with the tensors as in Szász, Hornos, Marsman and Gali (Phys. Rev. B 88, 075202). Each is under its method's name: the screened hybrid HSE06; DD-PBE0, an unscreened hybrid with a share of 1/ε∞ = 0.205 of exact exchange (with ε∞ from r²SCAN in our DFT code); the meta-GGA r²SCAN; or the GGA PBEsol. With less exact exchange a trapped carrier tends to spread further. The cell has 144 sites, on r²SCAN's lattice from our DFT code, with the Γ point alone, a cutoff of 400 eV and the PAW files H, Hf_sv, La_GW, O and Zr_sv_GW. The starting structure and the spin came from an earlier search over sites, shapes and spins, in r²SCAN and HSE06 in our DFT code. HSE06 relaxed it at that spin, aiming at forces under 0.05 eV/Å. Each method was then made self-consistent at that one structure and spin, from HSE06's orbitals. The contact term includes VASP's perturbative term for the core's polarisation at O, which VASP finds with a GGA's potential in every method. It leaves out the frozen core's polarisation at Hf, La and Zr. No quadrupole coupling is given for La and Hf, as the field gradient there depends too much on the PAW file or on spin–orbit coupling. The calculation is scalar-relativistic, with no spin–orbit coupling, and so has no g shift and no orbital term. It has no vibrations either. Nuclear spins, moments and abundances are from EasySpin's table, after Stone (IAEA INDC(NDS)-0658 and 0650).", "lab_check": "For nuclei other than transition-metal guests' own, the method passed its check against 73 measured couplings of 45 centres: HSE06's median error in a coupling's size was 7%, with 65 within 30%. DD-PBE0's was 7%, r²SCAN's 10% and PBEsol's 19%. HSE06's median error in 16 measured quadrupole couplings' sizes was 8%, and 58 of 71 centres had the point group of their source's model. Signs weren't checked, and many of the measured values were read from abstracts or from others' tables. Another 8 measured centres have no finished calculation.", "known_error": "In tests in HSE06 on a few centres, the largest coupling of the atom with the most spin changed by up to 7% in a cell twice as large (5 centres, in SiC, AlN, Si₃N₄ and HfO₂), by up to 3% with a higher cutoff and finer grids (9 centres), and by under 1% when relaxed further (10). In the first two of those tests, weaker couplings changed by up to 11% and 6%. All of those were at the Γ point. For five more centres in smaller cells of InGaZnO₄, In₂O₃ and ZnO, three of them at a mean-value point, the higher cutoff and finer grids changed none by over 4%. In narrower gaps the spin reaches further, and the errors are larger: for Se⁺ in Si, in PBEsol, 512 sites on a mesh changed the nearest Si's coupling by about 20%, and a weaker one by over a factor of two. Each PAW file was tested on a few small radicals or free ions, against all-electron X2C in PySCF in the same functional, with the coupling's operator by our own code. Each isotope below has VASP's error in a for the worst test with s-like spin, and for the worst with pure p or d spin, whose a comes from polarisation alone, where there was such a test. Those errors are percentages of the all-electron HSE06 value, and a positive one lies on the side away from zero. With p or d spin, much of r²SCAN's and PBEsol's difference from HSE06 in a is this error in the core's treatment, so b and the atoms' spins compare the functionals more fairly. The field gradients weren't tested in that way. Quadrupole couplings of B, Zn, Ga, Ge and In may be somewhat off. Searching 61 defects again, with three times the random moves, found a lower state at 7 of their 183 stable charges (4%).", "definitions": "Couplings are for H = S·A·I, with the state's whole spin S, and include the sign of the isotope's magnetic moment. The isotropic part a is the contact term. The axial part b is half of the dipolar principal value of largest size, so an axial tensor has a + 2b along its axis and a − b across it. At g = 2, 28.0 MHz splits a line by 1 mT. Vzz is the electric field gradient's principal value of largest size, and η is |Vxx − Vyy|/|Vzz|. In the methods other than HSE06, b and Vzz are from the principal values whose axes lie nearest to HSE06's. An atom's spin is the net spin, in electrons, of all the space that is nearer to it than to any other atom, so a vacancy's is shared among its neighbours. The parts by angular momentum are those within its PAW sphere, which misses much of a diffuse orbital and can take in some of a neighbour's. Places are in Å from the defect's middle. They and the axes are in the Cartesian frame of the primitive cell below. A small v is a vacancy.", "notes": ["The search met a lower state, at this charge or another, in which the host had rearranged further or another defect had formed. That state wasn't taken as a start.", "A small a of Zr is rough, and wasn't used in finding the point group. The couplings were calculated with VASP's fine grid doubled. "], "structure_in_HSE06": {"in_words": "One La lies on a 7-fold site of Zr, with 8 O at 2.30 to 2.91 Å and 1 H at 2.92 Å. One H lies between the sites, with 1 O at 0.97 Å. Those two atoms are 2.92 Å apart.", "atoms_as_element_x_y_z_spin": ["La 0.05 1.45 0.17 0.03", "H -0.05 -1.45 -0.17 0.00", "O 0.68 -2.02 -0.49 0.00", "O -1.18 -0.19 -1.18 0.00", "O -1.85 -2.80 -0.52 0.00", "O 1.44 0.19 1.50 0.00", "O 0.83 3.46 -0.64 0.52", "O -1.94 2.39 -0.68 0.00", "O -0.71 2.36 2.22 0.00", "Hf 0.25 -1.00 -2.51 0.00", "O -1.33 -0.11 1.47 0.02", "O 1.62 0.15 -1.22 0.00", "Zr -0.13 -3.91 0.18 0.00", "O -0.64 -2.77 1.97 0.01", "Zr -2.72 -1.05 0.16 0.00", "Zr 2.67 -1.05 0.19 0.00", "O 1.91 2.91 1.88 0.00", "Hf 0.27 -1.07 2.71 0.00", "O 1.51 5.36 -1.10 0.40"]}, "spin_on_all_atoms_by_element": {"HSE06": {"H": 0.0, "Hf": -0.01, "La": 0.03, "O": 0.99, "Zr": -0.02}, "DD-PBE0": {"H": 0.0, "Hf": 0.0, "La": 0.03, "O": 0.99, "Zr": -0.02}, "r²SCAN": {"H": 0.0, "Hf": -0.01, "La": 0.03, "O": 0.99, "Zr": -0.02}, "PBEsol": {"H": 0.0, "Hf": 0.0, "La": 0.04, "O": 0.98, "Zr": -0.01}}, "isotopes": {"¹³⁹La": {"I": "7/2", "γ/2π_MHz/T": 6.061, "Q_barn": 0.2, "natural_abundance_percent": 99.91, "tests_on_radicals": {"with pure d spin": "none", "with s-like spin": {"all_electron_a_in_HSE06_MHz": 2920, "VASP's_error_percent": {"HSE06": -8, "r²SCAN": -11, "PBEsol": -17}}, "VASP's_error_in_b_in_HSE06_percent": -2}}, "¹H": {"I": "1/2", "γ/2π_MHz/T": 42.577, "natural_abundance_percent": 99.9885, "tests_on_radicals": {"with s-like spin": {"all_electron_a_in_HSE06_MHz": 1440, "VASP's_error_percent": {"HSE06": 0, "r²SCAN": 1, "PBEsol": 0}}}}, "¹⁷O": {"I": "5/2", "γ/2π_MHz/T": -5.774, "Q_barn": -0.0256, "natural_abundance_percent": 0.038, "tests_on_radicals": {"with s-like spin": {"all_electron_a_in_HSE06_MHz": -275, "VASP's_error_percent": {"HSE06": 3, "r²SCAN": 15, "PBEsol": 6}}, "with pure p spin": {"all_electron_a_in_HSE06_MHz": -58.8, "VASP's_error_percent": {"HSE06": 5, "r²SCAN": 69, "PBEsol": 19}}, "VASP's_error_in_b_in_HSE06_percent": 2}}, "¹⁷⁷Hf": {"I": "7/2", "γ/2π_MHz/T": 1.728, "Q_barn": 3.37, "natural_abundance_percent": 18.6, "tests_on_radicals": {"with pure d spin": "none", "with s-like spin": {"all_electron_a_in_HSE06_MHz": 511, "VASP's_error_percent": {"HSE06": 10, "r²SCAN": 10, "PBEsol": 12}}, "VASP's_error_in_b_in_HSE06_percent": -7}}, "⁹¹Zr": {"I": "5/2", "γ/2π_MHz/T": -3.975, "Q_barn": -0.176, "natural_abundance_percent": 11.22, "tests_on_radicals": {"with pure d spin": {"all_electron_a_in_HSE06_MHz": 241, "VASP's_error_percent": {"HSE06": 16, "r²SCAN": 58}}, "with s-like spin": {"all_electron_a_in_HSE06_MHz": -255, "VASP's_error_percent": {"HSE06": -12, "r²SCAN": -9, "PBEsol": -10}}, "VASP's_error_in_b_in_HSE06_percent": 0}}}, "about_the_shells": "No symmetry was imposed on the runs. The approximate point group has those of the crystal's operations that keep the nearby atoms within 0.07 Å (0.2 Å in a flexible network, if its bonds match), and the main spins and their couplings within 15%, in HSE06 or on a mesh if one was run. Spins and tensors are averaged over it, since the supercell and its k-point often have less symmetry than the defect. Where they split like nuclei by more than that, the group found is too low. A shell is the nuclei of one element that lie about as far from the defect's middle and whose principal values match within about 5% of the largest, by symmetry or by chance. Its values are their mean, and its place, neighbours and axis are those of one of them. Only the defect's own atoms, those with the most spin and the most strongly coupled are given, and none that lies nearly as close to the defect's image in the next cell. The values are for one frozen structure, whose spin can be gathered on fewer atoms than ESR finds. A real centre that hops or tunnels between like distortions shows their average, and one on another of the host's sites may differ.", "approximate_point_group": "C1", "shells": [{"nucleus": "¹³⁹La", "count": 1, "role": "the defect's own", "place_Å": "0.05 1.45 0.17", "from_the_nearest_atom_with_the_most_spin_Å": 2.31, "neighbours": "8 O at 2.30 to 2.91 Å and 1 H at 2.92 Å", "spin_on_each_atom": {"HSE06": 0.032, "DD-PBE0": 0.033, "r²SCAN": 0.034, "PBEsol": 0.036}, "spin_in_its_sphere_in_HSE06": {"s": 0.004, "p": 0.019, "d": 0.007, "f": 0.005}, "isotropic_a_MHz": {"HSE06": 128, "DD-PBE0": 122, "r²SCAN": 138, "PBEsol": 82.3}, "axial_b_MHz": {"HSE06": 49.1, "DD-PBE0": 49.7, "r²SCAN": 52.0, "PBEsol": 53.8}, "principal_values_in_HSE06_MHz": [227, 79.5, 78.8], "axis_of_b_in_HSE06": "0.31 0.86 -0.41"}, {"nucleus": "¹H", "count": 1, "role": "the defect's own", "place_Å": "-0.05 -1.45 -0.17", "from_the_nearest_atom_with_the_most_spin_Å": 5.01, "neighbours": "1 O at 0.97 Å, 1 Hf at 2.40 Å, 1 Zr at 2.48 Å and 1 La at 2.92 Å", "spin_on_each_atom": {"HSE06": 0.0, "DD-PBE0": 0.0, "r²SCAN": 0.0, "PBEsol": 0.0}, "isotropic_a_MHz": {"HSE06": 0.01, "DD-PBE0": 0.01, "r²SCAN": 0.01, "PBEsol": 0.0}, "axial_b_MHz": {"HSE06": 0.52, "DD-PBE0": 0.51, "r²SCAN": 0.49, "PBEsol": 0.45}, "principal_values_in_HSE06_MHz": [1.05, -0.73, -0.29], "axis_of_b_in_HSE06": "0.21 0.96 -0.16"}, {"nucleus": "¹⁷O", "count": 1, "role": "the one with the most spin in HSE06", "place_Å": "0.83 3.46 -0.64", "neighbours": "1 O at 2.07 Å, 1 Hf at 2.08 Å, 1 Zr at 2.12 Å and 1 La at 2.31 Å", "spin_on_each_atom": {"HSE06": 0.522, "DD-PBE0": 0.511, "r²SCAN": 0.487, "PBEsol": 0.434}, "spin_in_its_sphere_in_HSE06": {"s": 0.011, "p": 0.454}, "isotropic_a_MHz": {"HSE06": -60.8, "DD-PBE0": -56.0, "r²SCAN": -83.2, "PBEsol": -39.2}, "core's_part_of_a_in_HSE06_MHz": 73.9, "axial_b_MHz": {"HSE06": -86.0, "DD-PBE0": -84.3, "r²SCAN": -80.7, "PBEsol": -69.5}, "principal_values_in_HSE06_MHz": [-233, 25.6, 24.7], "axis_of_b_in_HSE06": "0.24 0.95 -0.18", "quadrupole_coupling_eQVzz/h_MHz": {"HSE06": -8.89, "DD-PBE0": -8.65, "r²SCAN": -7.97, "PBEsol": -6.68}, "η_in_HSE06": 0.4}, {"nucleus": "¹⁷O", "count": 1, "place_Å": "1.51 5.36 -1.10", "from_the_nearest_atom_with_the_most_spin_Å": 2.07, "neighbours": "1 O at 2.07 Å, 2 Hf at 2.19 to 2.34 Å and 2 Zr at 2.22 to 2.26 Å", "spin_on_each_atom": {"HSE06": 0.405, "DD-PBE0": 0.402, "r²SCAN": 0.387, "PBEsol": 0.362}, "spin_in_its_sphere_in_HSE06": {"s": 0.012, "p": 0.348}, "isotropic_a_MHz": {"HSE06": -74.1, "DD-PBE0": -69.3, "r²SCAN": -88.3, "PBEsol": -50.2}, "core's_part_of_a_in_HSE06_MHz": 56.8, "axial_b_MHz": {"HSE06": -66.2, "DD-PBE0": -65.7, "r²SCAN": -63.3, "PBEsol": -57.2}, "principal_values_in_HSE06_MHz": [-207, -8.21, -7.69], "axis_of_b_in_HSE06": "0.35 0.93 -0.12", "quadrupole_coupling_eQVzz/h_MHz": {"HSE06": -6.5, "DD-PBE0": -6.44, "r²SCAN": -6.04, "PBEsol": -5.37}, "η_in_HSE06": 0.21}, {"nucleus": "¹⁷⁷Hf", "count": 1, "place_Å": "0.21 4.06 -2.53", "from_the_nearest_atom_with_the_most_spin_Å": 2.08, "neighbours": "7 O at 2.02 to 2.34 Å", "spin_on_each_atom": {"HSE06": -0.012, "DD-PBE0": -0.011, "r²SCAN": -0.01, "PBEsol": -0.007}, "spin_in_its_sphere_in_HSE06": {"s": -0.001, "p": -0.001, "d": -0.011}, "isotropic_a_MHz": {"HSE06": -24.5, "DD-PBE0": -23.0, "r²SCAN": -20.8, "PBEsol": -16.3}, "axial_b_MHz": {"HSE06": -0.99, "DD-PBE0": -0.95, "r²SCAN": -0.86, "PBEsol": -0.73}, "principal_values_in_HSE06_MHz": [-26.5, -24.0, -23.1], "axis_of_b_in_HSE06": "0.72 0.32 0.62"}, {"nucleus": "¹⁷⁷Hf", "count": 1, "place_Å": "2.93 6.38 -2.41", "from_the_nearest_atom_with_the_most_spin_Å": 4.01, "neighbours": "7 O at 2.01 to 2.28 Å", "spin_on_each_atom": {"HSE06": 0.007, "DD-PBE0": 0.007, "r²SCAN": 0.006, "PBEsol": 0.007}, "spin_in_its_sphere_in_HSE06": {"p": 0.002, "d": 0.003}, "isotropic_a_MHz": {"HSE06": 16.5, "DD-PBE0": 16.1, "r²SCAN": 13.6, "PBEsol": 9.84}, "axial_b_MHz": {"HSE06": 5.0, "DD-PBE0": 5.08, "r²SCAN": 5.01, "PBEsol": 5.19}, "principal_values_in_HSE06_MHz": [26.5, 11.7, 11.3], "axis_of_b_in_HSE06": "0.76 0.29 -0.58"}, {"nucleus": "⁹¹Zr", "count": 1, "place_Å": "2.69 4.02 0.21", "from_the_nearest_atom_with_the_most_spin_Å": 2.12, "neighbours": "7 O at 2.02 to 2.27 Å", "spin_on_each_atom": {"HSE06": -0.013, "DD-PBE0": -0.012, "r²SCAN": -0.012, "PBEsol": -0.009}, "spin_in_its_sphere_in_HSE06": {"s": -0.003, "d": -0.01}, "isotropic_a_MHz": {"HSE06": 16.3, "DD-PBE0": 14.8, "r²SCAN": 12.8, "PBEsol": 11.2}, "axial_b_MHz": {"HSE06": -0.8, "DD-PBE0": -0.81, "r²SCAN": -0.82, "PBEsol": -0.92}, "principal_values_in_HSE06_MHz": [17.7, 16.6, 14.7], "axis_of_b_in_HSE06": "0.68 0.67 -0.30", "quadrupole_coupling_eQVzz/h_MHz": {"HSE06": 36.8, "DD-PBE0": 37.0, "r²SCAN": 36.8, "PBEsol": 37.5}, "η_in_HSE06": 0.78}, {"nucleus": "¹⁷O", "count": 1, "place_Å": "-1.33 -0.11 1.47", "from_the_nearest_atom_with_the_most_spin_Å": 4.68, "neighbours": "1 Zr at 2.13 Å, 2 Hf at 2.15 to 2.24 Å and 1 La at 2.46 Å", "spin_on_each_atom": {"HSE06": 0.015, "DD-PBE0": 0.016, "r²SCAN": 0.023, "PBEsol": 0.029}, "spin_in_its_sphere_in_HSE06": {"s": 0.001, "p": 0.013}, "isotropic_a_MHz": {"HSE06": -3.48, "DD-PBE0": -3.32, "r²SCAN": -4.63, "PBEsol": -2.54}, "core's_part_of_a_in_HSE06_MHz": 2.24, "axial_b_MHz": {"HSE06": -2.7, "DD-PBE0": -2.88, "r²SCAN": -3.9, "PBEsol": -4.71}, "principal_values_in_HSE06_MHz": [-8.88, -0.79, -0.78], "axis_of_b_in_HSE06": "0.56 0.62 -0.55", "quadrupole_coupling_eQVzz/h_MHz": {"HSE06": -1.77, "DD-PBE0": -1.75, "r²SCAN": -1.7, "PBEsol": -1.53}, "η_in_HSE06": 0.71}], "agreement_between_methods": {"about": "Each is against HSE06. The overlap is 1 − Σ|s − s′|/Σ(|s| + |s′|) over all atoms, and is 1 where their spins are the same. The counts and the mean are over the shells above that have a principal value of 5 MHz or more in HSE06, and the mean is of the changes' sizes, in the principal value whose axis lies nearest to that of HSE06's largest. DD-PBE0 has nearly HSE06's share of exact exchange in this host, so their agreement is little test.", "DD-PBE0": {"overlap_of_the_atoms'_spins": 0.99, "shells_with_the_same_sign_of_a": "7 of 7", "same_strongest_shell": true, "mean_change_in_the_largest_principal_value_percent": 4}, "r²SCAN": {"overlap_of_the_atoms'_spins": 0.95, "shells_with_the_same_sign_of_a": "7 of 7", "same_strongest_shell": true, "mean_change_in_the_largest_principal_value_percent": 15}, "PBEsol": {"overlap_of_the_atoms'_spins": 0.88, "shells_with_the_same_sign_of_a": "7 of 7", "same_strongest_shell": false, "mean_change_in_the_largest_principal_value_percent": 26}}, "host_crystal": {"space_group": "Pc", "primitive_cell_Å": ["0.0000 5.0511 0.0000", "-0.0077 0.0000 5.0781", "5.2654 0.0000 -0.0080"], "supercell_matrix": [[-2, 1, -1], [1, -2, -1], [-1, -2, 1]], "nearest_image_Å": 12.5}, "run_times": ["a rough start in PBEsol or PBEsol+U, an HSE06 relaxation, and the couplings in HSE06 and then in the three other methods, in VASP (145 atoms): 13,537 s on 16 vCPUs (Intel Xeon)."]}